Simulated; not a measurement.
{"material": "amorphous Sn₄₄In₃₆W₂₀ oxide", "nominal_atomic_percent": {"In": 11.92, "O": 66.89, "Sn": 14.57, "W": 6.62}, "how_its_cells_were_made": "The learned potential PET-MAD-S 1.6 cooled 6 melts of about 101 atoms (starting temperature 3500 to 4000 K) at 76 to 240 K/ps, with its pressure corrected to DFT's, to 45% of their starting temperature, and then to 300 K in a few ps. VASP, in r²SCAN+rVV10 without spin, then relaxed each glass's atoms and volume at 0 K. Springs kept the hot anions from pairing. So fast a quench leaves more disorder than a real glass has, and the composition may really crystallise or unmix.", "cell": "Number 1 of 6. One cell's values scatter about the glass's.", "atoms_in_the_cell": {"In": 12, "O": 69, "Sn": 15, "W": 7}, "structure": {"method": "A learned potential's quench, last relaxed in r²SCAN+rVV10 by our DFT code.", "cubic_cell_side_angstrom": 11.153, "positions_angstrom": {"In": [[10.62, 0.42, 10.96], [9.31, 8.69, 5.99], [4.21, 10.37, 8.49], [6.87, 8.02, 3.12], [0.53, 5.43, 9.39], [1.66, 8.85, 3.64], [1.64, 6.45, 6.04], [8.76, 5.93, 0.05], [3.61, 6.91, 9.21], [9.55, 8.59, 9.24], [3.7, 3.62, 6.32], [9.49, 3.08, 8.78]], "O": [[3.72, 2.72, 1.5], [10.91, 9.57, 10.7], [4.61, 4.56, 10.83], [8.73, 8.85, 2.62], [7.09, 8.7, 6.56], [4.47, 8.33, 7.79], [2.4, 6.95, 4.1], [0.51, 3.63, 8.39], [1.87, 6.47, 8.12], [2.62, 8.56, 10.25], [8.28, 4.12, 7.46], [2.07, 8.65, 6.04], [3.44, 3.81, 8.45], [8.99, 10.56, 7.17], [3.78, 2.03, 4.89], [1.16, 3.99, 1.97], [2.35, 8.54, 1.68], [9.01, 5.91, 2.29], [2.02, 2.13, 7.11], [7.73, 1.41, 5.95], [10.19, 2.26, 6.81], [9.87, 4.53, 10.2], [9.03, 0.11, 1.3], [5.69, 9.19, 1.63], [6.16, 5.91, 3.06], [8.79, 10.28, 4.65], [5.39, 5.92, 8.46], [0.5, 2.61, 4.35], [0.1, 10.07, 2.64], [6.11, 0.19, 8.2], [9.82, 1.07, 3.67], [0.02, 7.44, 1.89], [2.11, 10.35, 8.5], [5.14, 9.81, 10.27], [1.95, 6.04, 10.94], [7.91, 10.07, 10.16], [4.24, 5.78, 5.86], [7.9, 7.4, 9.82], [2.86, 10.55, 3.81], [5.58, 3.16, 7.0], [5.02, 0.7, 2.98], [4.89, 7.29, 11.01], [11.02, 8.13, 4.6], [6.92, 5.73, 6.02], [10.65, 7.05, 10.32], [2.05, 4.46, 5.52], [6.86, 2.77, 9.48], [1.94, 3.27, 10.52], [7.22, 4.45, 0.97], [3.86, 5.55, 2.05], [8.78, 7.05, 4.62], [8.75, 4.22, 4.8], [5.31, 7.91, 4.56], [6.06, 1.11, 0.37], [9.3, 7.28, 7.48], [0.43, 11.08, 5.87], [0.36, 1.44, 1.48], [0.76, 1.17, 9.49], [5.7, 10.79, 5.13], [3.38, 11.1, 0.84], [7.21, 7.16, 1.07], [11.05, 9.09, 7.69], [10.9, 5.33, 6.47], [3.58, 1.24, 9.32], [9.11, 1.33, 9.8], [3.4, 10.93, 6.45], [11.12, 5.44, 3.85], [6.44, 3.27, 3.94], [9.51, 3.33, 2.25]], "Sn": [[4.27, 6.29, 3.93], [6.69, 8.61, 10.89], [0.54, 3.44, 6.29], [3.92, 9.09, 0.6], [7.16, 3.37, 5.83], [5.38, 3.96, 8.94], [5.69, 7.16, 6.66], [7.79, 4.35, 2.96], [0.99, 8.02, 0.17], [5.65, 5.72, 0.99], [9.68, 0.76, 5.68], [2.75, 4.43, 0.75], [7.06, 10.71, 6.57], [8.92, 5.69, 6.32], [7.17, 0.81, 9.85]], "W": [[4.56, 1.16, 1.36], [4.03, 0.28, 4.84], [10.27, 6.82, 3.33], [9.56, 10.51, 2.81], [2.12, 2.24, 9.0], [1.29, 9.93, 7.0], [0.0, 2.77, 2.63]]}}, "density": {"method": "The volume that VASP's r²SCAN+rVV10 gave after the learned potential's quench.", "known_error": "It was 4% from the measured density (root mean square) in 45 oxide glasses and dense films.", "g_per_cm3": 6.64}, "thermal_conductivity": {"method": "Calculated by the harmonic theory of Allen and Feldman, in r²SCAN+rVV10 without spin, by our plane-wave PAW DFT code. That relaxed the cell's atoms again at its volume, to 0.003 eV/Å, and found its force constants by perturbation theory, at 500 eV and Γ. They were interpolated to 4×4×4 wavevectors, with the long-ranged forces of the Born charges. A mode's diffusivity sums its couplings to the others by the heat flux, and we gave that sum's delta function a Gaussian's standard deviation of 1 meV, which is four spacings of the lower half of the modes. The modes have Bose–Einstein statistics, and the structure is frozen at every temperature. Anharmonicity, the long free paths of sound waves, any electrons' heat and a film's interfaces are left out.", "known_error": "It usually reads low, and it failed its check on films. For about 55 bulk oxide glasses at room temperature, it gave a median 0.8 of the measured value, and 0.65 to 1.1 for eight in ten. About a quarter of those were measured as diffusivities, which we multiplied by our own heat capacities. For 19 oxide and nitride films the median was 0.8 too, but that range was 0.5 to 1.6, and it predicted the changes between one laboratory's films no better than assuming none. In–Zn and In–Ga–Zn oxides read 0.45 to 0.75, and no oxide of Hf or Zr could be checked. Other temperatures are nearly unchecked, and the cold values can be much lower still, as Si₃N₄'s was at 100 K.", "at_300_k_w_per_m_k": 0.673, "along_x_y_and_z_at_300_k_w_per_m_k": [0.678, 0.669, 0.673], "by_temperature_w_per_m_k": {"100 K": 0.387, "150 K": 0.504, "200 K": 0.582, "250 K": 0.635, "300 K": 0.673, "400 K": 0.72, "500 K": 0.746, "600 K": 0.762}}, "dielectric_response": {"method": "Perturbation theory in r²SCAN+rVV10 by our DFT code, on a shifted 2×2×2 mesh, with the ions' part from the harmonic modes at Γ. One soft mode can dominate that part in a cell.", "known_error": "These weren't themselves checked against measurements. In 356 oxide cells both constants were a median 2% above those of a method in VASP, whose static constant erred by about 25% against measured oxides. That one was 1.6 to 1.8 times too high for five of nine films with much La or Zr, and only 0.4 to 0.6 of the four highest measured constants, those of Nb₂O₅, SrTa₂O₆, LaLuO₃ and a bismuth borate.", "electronic_dielectric_constant": 4.13, "static_dielectric_constant": 14.1, "mean_born_charges_e": {"In": 3.48, "O": -2.03, "Sn": 4.15, "W": 5.14}}, "notes_on_the_results": {"remarks": ["1 of the 6 melts showed Bragg peaks at first, and ended amorphous only when cooled again, faster."]}, "run_times": ["r²SCAN+rVV10 relaxation, perturbation theory with a field and Allen–Feldman sums in our DFT code (103 atoms): 674 s on 16 vCPUs (AMD EPYC)."]}